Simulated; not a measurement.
{"formula": "Hf2ZrSb", "space_group": "Cmcm", "property": "optical response and colour of a metal", "method": {"name": "r²SCAN", "program": "dft", "known_error": "In our tests on 21 metals, its reflectance near 633 nm missed the measured one by 4 percentage points in the median, but by 19 to 28 in copper, TiN and AuAl₂, and in an earlier test by 38 in VN."}, "notes": ["The spectrum is that of independent particles, without local fields or spin–orbit coupling. The free electrons' damping isn't calculated, but taken as 0.1 eV. The transitions between bands are smeared by 0.1 eV, and their lifetimes, which would smooth peaks and dips, are left out.", "A reflectance is a flat surface's at normal incidence, and the colour is that of its mirror reflection in daylight. They and ε are means over polarisations. The film is free-standing and has that mean ε, and the sunlight is AM1.5G. The sphere is far smaller than the wavelength, and a value for a range is a mean over photon energy.", "The lowest plasmon is taken as the first energy at which ε₁ rises through zero with an ε₂ under 2, or under 5 if that zero is sharp. The strongest peak of energy loss can lie far higher. Over 8 eV ε₁ often grazes zero, so the plasmon can be many eV wide, and another zero could have counted. Its energy hasn't been tested against measurement."], "structure": {"cell": {"a": 3.664, "b": 10.839, "c": 9.07}, "sites": [["Hf", "8f", 0, 0.1328, 0.0325], ["Zr", "4c", 0, 0.4446, 0.25], ["Sb", "4c", 0, 0.7286, 0.25]], "relaxed_in": "r²SCAN", "starting_structure": "a calculated one from the Alexandria database"}, "values": {"unscreened_plasma_energy_of_free_electrons_eV": 3.06, "least_unscreened_plasma_energy_over_polarisations_eV": 1.61, "polarisation_of_plasmon_and_onset": "along a", "lowest_plasmon_eV": 17.31, "interband_onset_eV": null, "reflectance_percent": {"450 nm": 49, "550 nm": 53, "633 nm": 58, "650 nm": 58}, "permittivity_at_633_nm": {"ε1": -1.5, "ε2": 25}, "interband_ε2": {"0.5 eV": 29, "0.75 eV": 24, "1 eV": 25, "1.25 eV": 27, "1.5 eV": 30, "2 eV": 23, "3 eV": 13, "5 eV": 9.8}, "plasmonic_quality_−ε1/ε2_at_633_nm": 0.06, "colour_CIELAB": {"L*": 78, "a*": 2, "b*": 5, "C*": 5}, "sunlight_absorbed_by_an_opaque_piece_percent": 45, "daylight_through_a_10_nm_film_percent": 23, "width_of_hyperbolic_range_eV": 0.23, "absorption_of_a_small_sphere_in_water_um2_per_um3": {"400 to 700 nm": 15, "700 to 1350 nm": 4.0}, "mean_interband_ε2_from_800_to_2500_nm": 27}, "ground_state": {"method": "r²SCAN", "program": "dft", "energy_above_hull_meV_per_atom": 37, "magnetic_order": "none"}, "notes_on_the_results": {"notes": ["The free electrons' plasma energy is 3.06 eV (4.5 along a, 1.6 along b and 2.2 along c). The plasmon is given for light polarised along a, where the crystal conducts best. That polarisation's ε₁ first rises through zero at 0.92 eV, but with an ε₂ of 17 that is too damped to count as a plasmon. The lowest zero that is sharp, or has little loss, is the plasmon at 17.31 eV.", "Up to 8 eV, the mean ε₂ of the transitions between bands has a local peak of 31 at 1.6 eV. For light polarised along a, the ε₂ of the transitions between bands is already over 1 at 0.3 eV, the lowest energy that is looked at, so no onset is given. A clear window, in which it stays under 1 just above the plasmon, is looked for only where the plasmon lies under 5 eV.", "At 633 nm, by axis, ε is −1.5 + 19i along a, −5.2 + 35i along b and 2.1 + 22i along c. Depending on the polarisation, it reflects 54% along a, 65% along b and 53% along c, a contrast of 11 points by the unrounded values.", "The absorption of a small sphere of it in water has no strong, clear peak between 0.5 and 5 eV, but rises to 51 μm² per μm³ by 5 eV. The sphere's plasmon needs ε₁ near −3.5 and a small ε₂.", "From 0.32 eV to 0.55 eV the crystal is hyperbolic: ε₁ is negative for one polarisation and positive for another, and in both larger in size than ε₂. The loss matters least at 0.40 eV, where ε is −93 + 48i along a, 36 + 25i along b and 18 + 51i along c. Its lower end is set by the positive ε₁, and just beyond it ε is 24 + 26i along b. Its upper end is set by the positive ε₁, and just beyond it ε is 34 + 34i along b.", "The remaining notes are on the crystal's structure and ground state.", "Another structure of this formula, one from Alexandria in space group P2_1/m, lies 30 meV per atom below the crystal."]}, "run_times": {"this_property": ["r²SCAN single point with independent-particle optics (8 atoms, 324 k-points, 161 bands, k·p interpolation between the k-points): 82 s on 4 vCPUs (AMD EPYC)."]}}